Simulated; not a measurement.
{"formula": "PoO2", "space_group": "Fm-3m", "property": "point defect", "of": {"defect": "interstitial Li"}, "method": {"name": "r²SCAN supercell at one k-point, searched from several starting structures in PBEsol, corrected for its size, and set against HSE06's band edges", "program": "VASP 6.6.1, with our DFT code for the band edges and the permittivity, and pydefect 0.10.1 for the correction", "known_error": "This sort of defect wasn't checked systematically, but donors' levels deeper than 0.1 eV were 0.4 eV from measured ones on average, and anion vacancies' 0.6 eV; formation energies were 0.5 eV off for Schottky and Frenkel pairs, nearly all in halides, and a like calculation of neutral oxygen vacancies was 0.8 eV off."}, "notes": ["Only the nearest neighbours are listed, so longer bonds may be left out. In such a compound of Po, HSE06's gap may be too wide as well as too narrow, and the levels' depths err with it. The edges' error also passes into the formation energies of charged states, and of those with a shallow or localised carrier.", "The remaining notes are on the crystal's structure and ground state.", "A real form can lie above another if it is made at high pressure or temperature. DFT can also misrank two forms, as r²SCAN puts rutile above anatase, and hcp Co above bcc.", "Nearly all the compounds of Po from which the hull is built are copies of like elements' compounds, so a missing competing phase is likelier than usual.", "Without spin–orbit coupling, the gap in r²SCAN of a compound of Pb, Bi or Po can be far wider than the real one, as it is in PbTe and Bi₂Te₃.", "With spin–orbit coupling a gap in r²SCAN is usually too narrow, so it needn't be nearer the real one than the gap without."], "caution": "The crystal's structure or ground state is in some doubt; see the notes after the results.", "structure": {"cell": {"a": 5.453}, "sites": [["Po", "4a", 0, 0, 0], ["O", "8c", 0.25, 0.25, 0.25]], "relaxed_in": "r²SCAN", "starting_structure": "a measured one from the Crystallography Open Database"}, "values": {"host_band_gap_eV": 2.58, "stable_charges": [1, 0], "transition_levels": [{"charges": "+1/0", "above_valence_band_eV": 2.58, "below_conduction_band_eV": 0.0, "kind": "shallow donor"}], "formation_energy_with_fermi_level_at_valence_band_top_eV": {"+1": -0.43, "0": 2.15}, "formation_energy_with_fermi_level_in_mid_gap_eV": 0.86, "growth_for_these_energies": {"favours_the_defect": "most", "chemical_potentials_from_elements_at_0_K_eV": {"Li": -2.73}, "in_equilibrium_with": ["elemental Po", "solid Li₂Po₂O₅ (structure by analogy)"]}}, "ground_state": {"method": "r²SCAN", "program": "our DFT code", "energy_above_hull_meV_per_atom": 73, "magnetic_order": "none"}, "notes_on_the_results": {"notes": ["Charges from +1 to −1 were calculated, in a supercell of 60 atoms whose images lie 10.2 Å apart. There, at one mean-value k-point, away from Γ, VASP relaxed four defect structures with PBEsol, and then, with r²SCAN, the best at each charge that the defect held. A relaxation stops, often at its first step in the second functional, once it is predicted to gain under 4 meV more in the first or 8 meV in the second, and that gain is counted. One that runs out of steps may have up to 50 meV left. The size correction (after Kumagai and Oba) uses a static permittivity of over 200.", "Aligned by the mean electrostatic potential, HSE06's valence-band top lies 0.51 eV below r²SCAN's, and its conduction-band bottom 0.13 eV above r²SCAN's, whose gap is 1.94 eV with the supercell's settings. These values leave out spin–orbit coupling, which narrows the ground state's gap by 0.62 eV. Unless it is said below, a deep level stays put while those edges move, so its depth changes by that edge's shift.", "The level (+1/0) is shallow: no deeper state of its electron was found by a search that began in PBEsol, and a hydrogen-like model with a calculated band mass of 0.32 free-electron masses binds it by under 0.01 eV.", "At a charge of +1, it has 5 O at 1.98 to 2.33 Å.", "From its element at 0 K, whatever else that would form, it costs 2.73 eV less.", "O₂ is taken as no richer than at 1000 K and 1 bar, and all else is at 0 K. With the Fermi level less than 0.43 eV above the valence-band top its energy is below zero, so it would form until it had pushed the Fermi level back.", "The remaining notes are on the crystal's structure and ground state.", "Its volume ends 9% smaller than in the measured structure from which it began, which is beyond the usual error.", "The crystal lies 73 meV per atom above another structure of this formula, one built by analogy with a form of TeO₂, in space group Pbca."]}, "run_times": {"this_property": ["Our DFT code, r²SCAN single point (3 atoms, 6×6×6 k-mesh): 2 s on 4 vCPUs (AMD EPYC).", "Our DFT code, HSE06 single point with band energies (3 atoms, 6×6×6 k-mesh, bands at 2 k-points): 9 s on 16 vCPUs (AMD EPYC).", "Our DFT code, r²SCAN single point with band energies (3 atoms, 432 k-points, bands at 4 k-points): 2 s on 4 vCPUs (AMD EPYC).", "Our DFT code, r²SCAN DFPT Γ-point phonons, permittivity and Born charges with their ground state (3 atoms, 6×6×6 k-mesh, 6×6×6 k-mesh for the field's response in a reduced basis, 10×10×10 k-mesh for the sum of the electric susceptibility): 22 s on 4 vCPUs (Intel Xeon 6975P-C).", "Our DFT code, r²SCAN DFPT Γ-point phonons with their ground state (3 atoms, 1,024 k-points): 1.9 min on 4 vCPUs (AMD EPYC 7R43).", "pydefect, finite-size charge corrections, 4 runs: 2 to 3 s each on 4 vCPUs (AMD EPYC), summing to 10 s.", "Its runs, timed or not, include those on the perfect crystal, and any on an element, but not those behind its hull of competing phases."]}}